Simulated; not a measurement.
{"formula": "LiAlO2", "space_group": "P4_12_12", "property": "relaxed structure and ground state", "method": {"name": "optB86b-vdW", "program": "VASP 6.6.1", "in_general": "The crystal is relaxed with density functional theory in VASP, a plane-wave PAW code, using optB86b-vdW, a nonlocal van der Waals functional, with spin. DFT starts from a learned potential's guess (PET-MAD or PET-OMat) where that lies near the starting structure, and from the starting structure too where the guess goes far. A few collinear magnetic orders are tried wherever a moment survives, and the relaxation keeps the starting symmetry unless such an order lowers it. All this is at 0 K, for perfectly ordered crystals, without zero-point energy, spin–orbit coupling or a Hubbard U. VASP gives the energies, forces and stresses, and our own optimiser moves the atoms and the cell, with the stress corrected for the finite cutoff."}, "structure": {"cell": {"a": 5.186, "c": 6.282}, "sites": [["Li", "4a", 0.1866, 0.1866, 0], ["Al", "4a", 0.8244, 0.8244, 0], ["O", "8b", 0.1655, 0.7926, 0.9794]], "relaxed_in": "optB86b-vdW", "starting_structure": "a measured one from the Crystallography Open Database", "before_relaxation": {"space_group": "P4_12_12", "cell": {"a": 5.159, "c": 6.27}, "sites": [["Li", "4a", 0.1864, 0.1864, 0], ["Al", "4a", 0.8261, 0.8261, 0], ["O", "8b", 0.1631, 0.7903, 0.9774]]}}, "values": {"volume_Å3_per_atom": 10.56, "density_g_per_cm3": 2.59, "formation_energy_eV_per_atom": -2.881, "band_gap_eV": 4.75, "least_direct_gap_eV": 4.75, "magnetic_order": "none"}, "measured": ["Measured at 345 K: a = 5.159 Å and c = 6.270 Å (Wiedemann et al., Chemistry of Materials, 2016; COD 4002659). The relaxed volume is 1.2% larger. In the measured cell, the relaxed fractional coordinates put every atom within 0.03 Å of its measured place."], "notes_on_the_results": {"notes": ["Relaxed LiAlO₂: space group P4_12_12, 16 atoms in the primitive cell, 10.56 Å³ per atom, 2.59 g/cm³", "Neighbours: Li has 4 O (2 at 1.94 and 2 at 2.05 Å) [LiO₄, with angles of 84, 111 and 123°]. Al has 4 O (2 at 1.77 and 2 at 1.78 Å) [AlO₄ tetrahedron, angles 101 to 112°]. O has 2 Al at 1.77 and 1.78 Å and 2 Li at 1.94 and 2.05 Å. The shortest Li–Al distance is 2.66 Å, Li–Li 3.10 Å and Al–Al 3.13 Å.", "Formation energy: −2.881 eV per atom, from bcc Li (space group Im-3m), fcc Al (space group Fm-3m) and O₂ molecules.", "Magnetism: no moments survive from a start with parallel spins.", "Band gap (optB86b-vdW): 4.75 eV, direct, at Γ."]}, "run_times": {"this_calculation": ["VASP, optB86b-vdW single point, 2 runs (16 atoms): 26 s (36 k-points, spin-polarised, light settings) and 38 s (108 k-points) on 32 vCPUs (AMD EPYC).", "The learned potential PET-OMat, finite-difference Hessian to precondition DFT's relaxation (16 atoms): 9 s on 4 vCPUs (Intel Xeon).", "VASP, optB86b-vdW relaxation (16 atoms, 36 k-points, 3 steps): 49 s on 32 vCPUs (Intel Xeon).", "VASP, optB86b-vdW single point with band energies (16 atoms, 54 k-points, bands at 61 k-points): 44 s on 32 vCPUs (AMD EPYC).", "Together these used 84 vCPU-minutes."]}}